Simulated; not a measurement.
{"formula": "LaO", "space_group": "Fddd", "property": "Raman spectrum", "method": {"name": "harmonic modes at Γ, from force constants by displacements in r²SCAN+rVV10", "program": "The DFT code, with our own scripts for the modes and their symmetries", "known_error": "In our tests on 8 metals, half of 23 measured Raman lines were met within 2.1%, but three were 13 to 15% off."}, "notes": ["Only a few kinds of bond are examined in naming a mode's motion, so it may also stretch others.", "The lines' areas aren't calculated.", "The k-points can move a metal's low modes far: in our tests a denser mesh raised one by half in one metal, and made a large imaginary one real in another."], "caution": "Some of these results are doubtful; see the notes after them.", "structure": {"origin_choice": 2, "cell": {"a": 7.835, "b": 9.121, "c": 11.216}, "sites": [["La", "16f", 0.125, 0.3307, 0.125], ["O", "16g", 0.125, 0.125, 0.2559]], "relaxed_in": "r²SCAN+rVV10", "starting_structure": "a calculated one from the Alexandria database"}, "values": {"lines_allowed_by_symmetry": 12, "strongest_line_cm-1": null, "strongest_line_percent_of_area": null, "strongest_line_efficiency_1e-9_per_cm_per_sr": null, "total_efficiency_1e-9_per_cm_per_sr": null, "lines": [{"frequency_cm-1": 75, "symmetry": "B3g", "kinetic_energy_and_motion": "La 99%"}, {"frequency_cm-1": 105, "symmetry": "B1g", "kinetic_energy_and_motion": "La 99%"}, {"frequency_cm-1": 118, "symmetry": "B2g", "kinetic_energy_and_motion": "La 95%"}, {"frequency_cm-1": 146, "symmetry": "B3g", "kinetic_energy_and_motion": "La 100%"}, {"frequency_cm-1": 148, "symmetry": "Ag", "kinetic_energy_and_motion": "La 100%"}, {"frequency_cm-1": 228, "symmetry": "B1g", "kinetic_energy_and_motion": "La 99%"}, {"frequency_cm-1": 243, "symmetry": "B2g", "kinetic_energy_and_motion": "O 96%; stretches La–O"}, {"frequency_cm-1": 257, "symmetry": "B3g", "kinetic_energy_and_motion": "O 99%; stretches La–O"}, {"frequency_cm-1": 267, "symmetry": "B1g", "kinetic_energy_and_motion": "O 97%; stretches La–O"}, {"frequency_cm-1": 356, "symmetry": "Ag", "kinetic_energy_and_motion": "O 100%; stretches La–O"}, {"frequency_cm-1": 374, "symmetry": "B3g", "kinetic_energy_and_motion": "O 100%; stretches La–O"}, {"frequency_cm-1": 499, "symmetry": "B2g", "kinetic_energy_and_motion": "O 100%; stretches La–O"}], "optical_modes_by_where_symmetry_allows_them": {"Raman": "2Ag + 3B1g + 3B2g + 4B3g", "infrared": "2B1u + 2B2u + 3B3u", "neither Raman nor infrared": "2Au"}}, "ground_state": {"method": "r²SCAN+rVV10", "program": "dft", "energy_above_hull_meV_per_atom": 72, "magnetic_order": "none"}, "notes_on_the_results": {"notes": ["In r²SCAN+rVV10 the crystal has no gap, so any laser would be in resonance.", "A separate calculation of its harmonic spectrum, by frozen waves, found no imaginary mode at its own wavevectors.", "The remaining notes are on the crystal's structure and ground state.", "The crystal lies 72 meV per atom above another structure of this formula, one from the Materials Project in space group Fm-3m."]}, "run_times": {"this_property": ["r²SCAN+rVV10 finite-difference Γ-point phonons with their ground state (8 atoms, 8×8×8 k-mesh): 5.4 min on 16 vCPUs (Intel Xeon)."]}}